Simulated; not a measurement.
{"material": "amorphous Ge₂₈Te₆₀Se₁₂", "nominal_atomic_percent": {"Ge": 28.0, "Se": 12.0, "Te": 60.0}, "how_its_cells_were_made": "A learned potential (a NEP) cooled 6 melts of about 100 atoms (starting temperature 1200 K) at 0.7 K/ps, under 0.3 GPa, and another, PET-MAD, annealed them. VASP, in r²SCAN+rVV10 without spin, then relaxed each glass's atoms and volume at 0 K. The melts were cooled under a load, which was chosen to bring six trial glasses near their measured densities. So fast a quench leaves more disorder than a real glass has, and the composition may really crystallise or unmix.", "cell": "Number 5 of 6. One cell's values scatter about the glass's.", "atoms_in_the_cell": {"Ge": 28, "Se": 12, "Te": 60}, "structure": {"method": "A learned potential's quench, last relaxed in r²SCAN+rVV10 by our DFT code.", "cubic_cell_side_angstrom": 14.996, "positions_angstrom": {"Ge": [[0.34, 12.22, 10.29], [1.02, 4.76, 5.8], [2.5, 13.02, 9.07], [5.19, 9.98, 6.82], [5.2, 10.15, 13.04], [0.78, 0.79, 0.72], [14.84, 14.9, 12.42], [8.73, 10.31, 7.81], [11.03, 2.42, 2.68], [8.64, 1.77, 7.79], [9.77, 8.02, 7.58], [11.55, 8.63, 1.13], [4.74, 6.82, 11.78], [6.4, 13.58, 14.38], [6.04, 11.94, 5.68], [12.31, 9.9, 9.8], [7.31, 8.75, 13.24], [5.6, 0.64, 5.8], [2.29, 1.18, 7.28], [12.52, 7.06, 4.85], [11.99, 0.86, 14.34], [9.04, 6.29, 4.76], [4.53, 14.84, 0.53], [9.5, 11.47, 14.13], [12.77, 14.17, 3.05], [3.63, 5.58, 3.44], [5.49, 9.0, 2.89], [2.81, 8.04, 0.2]], "Se": [[0.53, 7.64, 14.59], [5.5, 13.74, 7.22], [13.6, 13.95, 10.63], [13.95, 14.26, 14.62], [14.51, 2.24, 12.69], [9.06, 10.02, 12.26], [0.71, 3.06, 7.46], [3.3, 5.49, 5.8], [11.28, 5.17, 4.32], [8.58, 6.0, 7.28], [11.02, 8.75, 5.63], [7.12, 6.96, 11.62]], "Te": [[10.15, 13.64, 12.8], [13.6, 8.28, 2.77], [0.27, 10.84, 12.54], [6.46, 10.04, 9.1], [0.79, 5.68, 12.99], [6.33, 3.12, 14.03], [2.36, 12.46, 5.15], [14.47, 6.77, 6.63], [11.97, 7.17, 13.92], [10.57, 11.69, 9.05], [9.82, 3.65, 9.37], [6.51, 3.26, 11.23], [3.62, 9.09, 11.22], [6.02, 5.6, 2.39], [14.36, 12.13, 2.36], [2.29, 14.07, 12.59], [10.66, 14.83, 1.57], [12.22, 13.5, 5.49], [13.0, 3.03, 0.93], [2.59, 0.59, 10.01], [5.77, 12.51, 12.06], [12.61, 10.27, 12.38], [4.91, 11.66, 3.35], [6.32, 2.77, 7.17], [8.14, 7.07, 0.05], [6.07, 8.07, 5.35], [7.21, 0.04, 3.82], [8.52, 14.86, 9.62], [11.18, 1.47, 10.52], [11.23, 4.44, 14.08], [7.52, 11.71, 0.8], [7.7, 3.99, 3.96], [0.78, 13.88, 7.11], [9.27, 3.98, 1.37], [14.41, 1.17, 3.08], [2.37, 13.77, 1.59], [9.12, 8.43, 2.17], [3.83, 5.07, 10.04], [3.35, 1.46, 4.85], [8.24, 0.41, 13.86], [8.6, 11.69, 5.56], [0.06, 4.74, 3.4], [10.05, 1.74, 5.52], [5.95, 0.68, 10.42], [12.59, 2.04, 6.6], [13.45, 3.18, 10.49], [2.79, 8.06, 2.87], [14.82, 6.51, 10.61], [13.21, 10.94, 4.56], [3.89, 1.59, 13.66], [3.59, 10.54, 0.04], [2.58, 10.12, 6.6], [14.51, 10.37, 8.57], [2.1, 6.98, 9.03], [11.27, 7.51, 9.62], [11.7, 11.19, 0.58], [5.69, 1.59, 2.12], [12.11, 4.47, 7.86], [2.25, 3.87, 2.03], [4.39, 6.15, 14.32]]}}, "density": {"method": "The volume that VASP's r²SCAN+rVV10 gave after the learned potential's quench.", "known_error": "It was about 4% under the measured density in 32 chalcogenide glasses and films.", "g_per_cm3": 5.24}, "thermal_conductivity": {"method": "Calculated by the harmonic theory of Allen and Feldman, in r²SCAN+rVV10 without spin, by our plane-wave PAW DFT code. That relaxed the cell's atoms again at its volume, to 0.003 eV/Å, and found its force constants by perturbation theory, at 300 eV and Γ. They were interpolated to 4×4×4 wavevectors, with the long-ranged forces of the Born charges. A mode's diffusivity sums its couplings to the others by the heat flux, and we gave that sum's delta function a Gaussian's standard deviation of 0.3 meV, which is four spacings of the lower half of the modes. The modes have Bose–Einstein statistics, and the structure is frozen at every temperature. Anharmonicity, the long free paths of sound waves, any electrons' heat and a film's interfaces are left out.", "known_error": "It usually reads low, and it failed its check on changes. For about 35 chalcogenide glasses and films at room temperature, it gave a median of about 0.75 of the measured value, and 0.6 to 1.15 for eight in ten. Most bulk selenides read about 0.7, as did Ge₂Sb₂Te₅, the best-measured film, while one laboratory's films and two Te-rich glasses mostly read high. It followed the changes among bulk Ge–Ga–Se glasses, but among like tellurides it did worse than assuming none. Other temperatures are unchecked, and many such glasses soften or crystallise below 600 K.", "at_300_k_w_per_m_k": 0.128, "along_x_y_and_z_at_300_k_w_per_m_k": [0.14, 0.129, 0.116], "by_temperature_w_per_m_k": {"100 K": 0.121, "150 K": 0.125, "200 K": 0.127, "250 K": 0.128, "300 K": 0.128, "400 K": 0.129, "500 K": 0.129, "600 K": 0.129}}, "dielectric_response": {"method": "Perturbation theory in r²SCAN+rVV10 by our DFT code, on one shifted k-point, with the ions' part from the harmonic modes at Γ. One soft mode can dominate that part in a cell.", "known_error": "These weren't checked against measurements, and defect levels in a quenched cell's gap can inflate them. In 99 chalcogenide cells the electronic constant was a median 6% above that of a method in VASP, and the static one 9%. In this cell, the program warned that the k-points may be too few for this response.", "electronic_dielectric_constant": 14.7, "static_dielectric_constant": 26.8, "mean_born_charges_e": {"Ge": 2.01, "Se": -1.94, "Te": -0.55}}, "run_times": ["r²SCAN+rVV10 relaxation, perturbation theory with a field and Allen–Feldman sums in our DFT code (100 atoms): 3,001 s on 16 vCPUs (AMD EPYC)."]}